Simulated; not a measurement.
{"formula": "Li4OsH6", "space_group": "R-3c", "property": "lattice thermal conductivity", "of": {"temperature_K": 600}, "method": {"name": "the phonons' Boltzmann equation with three-phonon, four-phonon and isotope scattering, and wave-like tunnelling between branches, on forces from r²SCAN", "program": "The DFT code, phono3py 4.13 and FourPhonon 1.3, with our own scripts for the force constants", "known_error": "In our tests near 300 K, some in PBEsol, crystals that were too anharmonic for this method or had imaginary modes came out at 0.3 to 4 times the measured value."}, "notes": ["The crystal is taken as perfectly ordered, and any mixing of its elements on one kind of site, as in a solid solution, would usually lower the conductivity, and greatly if their masses differ widely.", "An element's sites are numbered in the order in which the structure lists them.", "Wavevectors q are in the reciprocal axes of the conventional cell.", "The values leave out spin–orbit coupling.", "The remaining notes are on the crystal's structure and ground state.", "The gap in r²SCAN is typically 20 to 30% too narrow, by our tests.", "With spin–orbit coupling a gap in r²SCAN is usually too narrow, so it needn't be nearer the real one than the gap without."], "caution": "Some of these results are doubtful; see the notes after them.", "structure": {"cell": {"a": 8.201, "c": 10.082}, "sites": [["Li", "6a", 0, 0, 0.25], ["Li", "18e", 0.4022, 0, 0.25], ["Os", "6b", 0, 0, 0], ["H", "36f", 0.0461, 0.1892, 0.4015]], "relaxed_in": "r²SCAN", "starting_structure": "a calculated one from the Materials Project"}, "values": {"conductivity_W_per_m_K": null}, "ground_state": {"method": "r²SCAN", "program": "dft", "energy_above_hull_meV_per_atom": 0, "magnetic_order": "none"}, "notes_on_the_results": {"notes": ["The conductivity isn't settled, since the calculation gives its phonons a mean width of 23.6% of their frequencies, counting none as over 100%, which is too wide for the method, whose limit is 8%. That width may be the method's error, since the crystal has stiff bonds, with phonons up to 1946 cm⁻¹, and where such bonds swing, as in a molecular ion, this method can overstate four-phonon scattering. Without four-phonon scattering, whose calculated rates are unsure once they are so high, the mean width would be 6.1%. The fitted force constants give no imaginary phonon.", "The solution itself came to 2.24 W/(m K), as a mean over directions. That and the figures below may be far off, and count as no values. In our tests, crystals that were too anharmonic mostly came out at 0.4 to 0.9 times their measured conductivities, but CuI at 4 times. The force constants were fitted to the forces in 64 randomly displaced supercells, with Born charges found by perturbation theory with r²SCAN.", "By direction, the solution came to 2.03 W/(m K) in the plane of a and b, and 2.67 along c.", "The heat capacity is 3.58 MJ/(m³ K). In displacements as large as classical thermal motion's, the cubic forces are 29% of the harmonic ones. The strongest bonds set that figure, which says little of a loosely held atom. Over all the modes, most of which carry little heat, the phonons' widths are on average 23.6% of their frequencies, and would be 6.1% without four-phonon scattering. Four-phonon collisions make 24% of the scattering of those that carry the heat.", "Half of the heat is carried by phonons below 61 cm⁻¹, and nine tenths below 191, in a spectrum that reaches 1946 and whose widest gap runs from 840 to 1592. Half is carried by free paths of over 6.4 nm, in modes that hold 1.4% of the heat capacity. Half is carried by phonons that are faster than 2.6 km/s, and half by those that live longer than 2.6 ps. These medians follow whichever modes still carry the heat, so more scattering can raise them.", "By frequency, in steps of 50 cm⁻¹ from zero, the shares of the heat are 39, 40, 8, 5, 2, 1 and 3%, with 3% above 350. By branch, counted from the lowest at each wavevector, the first 6 carry 22, 29, 22, 5, 5 and 2%, and the other 60 together 14%.", "These are the 8 modes with the largest shares of the heat on this mesh of 375 wavevectors, each with its number of equivalent wavevectors, its frequency, speed and lifetime, and their joint share: branch 2 at q = (0, 1/5, 1/5), ×6, 34 cm⁻¹, 3.7 km/s, 8.2 ps, 3.9%; branch 2 at q = (1/5, 0, 1/5), ×6, 35 cm⁻¹, 3.9 km/s, 6.0 ps, 3.3%; branch 3 at q = (1/5, 0, 0), ×6, 38 cm⁻¹, 3.9 km/s, 4.7 ps, 3.3%; branch 2 at q = (1/5, 0, 0), ×6, 26 cm⁻¹, 2.9 km/s, 7.6 ps, 2.8%; branch 3 at q = (1/5, 0, 1/5), ×6, 39 cm⁻¹, 3.8 km/s, 4.9 ps, 2.5%; branch 1 at q = (1/5, 1/5, 1/5), ×12, 42 cm⁻¹, 3.0 km/s, 4.6 ps, 2.4%; branch 3 at q = (0, 1/5, 1/5), ×6, 43 cm⁻¹, 3.9 km/s, 4.2 ps, 2.4%; branch 3 at q = (0, 0, 1/5), ×2, 29 cm⁻¹, 4.2 km/s, 11 ps, 2.0%. The modes nearest Γ also stand for the longer waves that the mesh misses, so their shares, and those of the lowest frequencies, depend on the mesh. The four-phonon rates are sampled at random, so the lifetime and share of a mode that is scattered mostly that way can be far off.", "It would be 26% higher without four-phonon scattering, the same with one isotope of each element, and the same by relaxation times, which treat every collision as resisting the flow. Tunnelling between modes gives 34% of it, or 0.77 W/(m K), which is left out of the shares of the heat above. Our own correction for the longest sound waves, which phono3py's mesh samples poorly, gives 7% of the conductivity. In grains of 100 nm, whose walls scatter every phonon, it is 2.10 W/(m K), or 94% as much. That includes 0.77 W/(m K) of tunnelling, which was calculated again with the walls' scattering added to the modes' widths. Of the heat in those grains, tunnelling aside, half is carried below 65 cm⁻¹ and nine tenths below 200, and the lowest three branches carry 71%. With tunnelling, the conductivity within such a grain is 1.91 W/(m K) along a, 1.91 along b and 2.47 along c. Tunnelling isn't calculated again for the mean values without four-phonon scattering and with one isotope of each element, but is held at 0.77 W/(m K).", "By the fitted force constants, the lowest optical mode at Γ is 122 cm⁻¹, moving the atoms mostly perpendicular to c, with 87% of its kinetic energy on Os and 11% on Li (11% on Li2); and the lowest mode of the waves that double the cell, at q = (0, 1/2, 1), is 51 cm⁻¹, with 88% of its kinetic energy on Os. A mode can be low because its atoms are heavy, so these shares needn't show which atom is held most loosely.", "At 600 K its phonons are strongly damped. Heat then also shifts their frequencies, which is left out, and can change the value by a third or more. The widths and the four-phonon share may be too high, and the conductivity too low, since the crystal has stiff bonds, with phonons up to 1946 cm⁻¹, and where such bonds swing, as in a molecular ion, this method can overstate four-phonon scattering. Hydrogen's zero-point motion is large, and its effect on the force constants is left out. In our test, r²SCAN gave LiH 1.5 times its measured conductivity, and NaH 3 times a pressed pellet's.", "A separate calculation of its harmonic spectrum, by frozen waves, found no imaginary mode at its own wavevectors."]}, "run_times": {"this_property": ["Drawing of randomly displaced supercells: 3 s on 4 vCPUs (AMD EPYC).", "r²SCAN single point, 68 runs: from 5 s (66 atoms, 2×2×2 k-mesh) to 14 s (110 atoms, 16 k-points) on 16 vCPUs (AMD EPYC), summing to 8.9 min.", "r²SCAN DFPT permittivity and Born charges with their ground state (22 atoms, 54 k-points, further k-points of its own for the field's response): 10 s on 16 vCPUs (AMD EPYC).", "phono3py and FourPhonon, phonon Boltzmann transport with three-phonon scattering and randomly sampled four-phonon processes, after a fit of force constants to given forces (22 atoms, 375 three-phonon q-points): 4.9 min on 16 vCPUs (AMD EPYC).", "Together these used 3.7 vCPU-hours."]}}